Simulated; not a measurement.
{"formula": "LaOF", "space_group": "Pnma", "property": "electric field gradients and quadrupole couplings", "method": {"name": "r²SCAN", "program": "dft", "known_error": "In our tests on 74 crystals, 83 quadrupole couplings of various elements lay typically 10% from the measured ones, and within 25% four times in five, though small ones can be far off."}, "notes": ["The gradients are for atoms at rest. Vzz is the tensor's principal value of largest size. A coupling is the size of eQVzz/h, for the isotope's tabulated quadrupole moment Q (Stone, IAEA, INDC(NDS)-0833, 2021).", "The remaining notes are on the crystal's structure and ground state.", "The gap in r²SCAN is typically 20 to 30% too narrow, by our tests."], "caution": "Some of these results are doubtful; see the notes after them.", "structure": {"cell": {"a": 8.123, "b": 4.049, "c": 5.787}, "sites": [["La", "4c", 0.1276, 0.25, 0.2152], ["O", "4c", 0.3633, 0.25, 0.4867], ["F", "4c", 0.3922, 0.25, 0.987]], "relaxed_in": "r²SCAN", "starting_structure": "a calculated one from the Open Quantum Materials Database"}, "values": {"sites": {"La": {"Vzz_1e21_V_per_m2": 10.1, "asymmetry": 0.86, "Vzz_axis": "towards a neighbouring F", "isotope": "139La", "quadrupole_coupling_size_MHz": 50.6, "highest_NQR_line_MHz": 9.97}, "O": {"Vzz_1e21_V_per_m2": -0.35, "asymmetry": 0.54, "isotope": "17O", "quadrupole_coupling_size_MHz": 0.215, "highest_NQR_line_MHz": 0.061}, "F": {"Vzz_1e21_V_per_m2": -0.85, "asymmetry": 0.41}}}, "ground_state": {"method": "r²SCAN", "program": "dft", "energy_above_hull_meV_per_atom": 16, "magnetic_order": "none"}, "notes_on_the_results": {"notes": ["Where the asymmetry is near 1, Vzz's sign and axis say little.", "The remaining notes are on the crystal's structure and ground state.", "The crystal lies 16 meV per atom above another structure of this formula, one from the Materials Project in space group P4/nmm."]}, "run_times": {"this_property": ["r²SCAN single point with electric field gradients (12 atoms, 210 k-points): 11 s on 4 vCPUs (AMD EPYC)."]}}